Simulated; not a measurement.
{"formula": "C11H12N2O", "space_group": "P2_1", "property": "spin–orbit splittings at the band edges", "method": {"name": "r²SCAN with spin–orbit coupling", "program": "dft", "known_error": "In our tests on 11 semiconductors with no atom heavier than tellurium, r²SCAN's split-off energies were typically 5% under the measured ones (in Carrier and Wei, arXiv:cond-mat/0403409), while its gaps are usually too narrow, and its spin splittings have had only one test against measurement (Sakano et al., arXiv:1205.3005)."}, "notes": ["The bands, and so the gap, were made self-consistent with spin–orbit coupling, with no atom moved.", "Coordinates of k are in the reciprocal axes of the conventional cell.", "The remaining notes are on the crystal's structure and ground state.", "In a crystal of molecules, the gap in r²SCAN+rVV10 was typically 35 to 45% narrower than by G₀W₀ in our tests."], "values": {"r²SCAN_gap_without_the_coupling_eV": 3.6, "r²SCAN_gap_with_the_coupling_eV": 3.6, "valence_top_at": "near k = (0.29, 0, −0.42)", "conduction_bottom_at": "zone-boundary point k = (0.5, 0, −0.5)", "valence_spin_splitting_meV": 0, "conduction_spin_splitting_meV": 0, "conduction_spin_splitting_coefficient_α_eV_Å": "under 0.05"}, "structure": {"cell": {"a": 6.262, "b": 7.551, "c": 9.883, "beta": 103.42}, "sites": [["C", "2a", 0.0452, 0, 0.3861], ["C", "2a", 0.042, 0.9076, 0.9304], ["C", "2a", 0.0455, 0.9695, 0.7983], ["C", "2a", 0.1567, 0.4553, 0.7211], ["C", "2a", 0.2456, 0.0541, 0.339], ["C", "2a", 0.2264, 0.8278, 0.0139], ["C", "2a", 0.2365, 0.9519, 0.75], ["C", "2a", 0.3816, 0.1802, 0.444], ["C", "2a", 0.4087, 0.1136, 0.5899], ["C", "2a", 0.4169, 0.812, 0.9651], ["C", "2a", 0.423, 0.874, 0.8338], ["H", "2a", 0.0982, 0.5313, 0.267], ["H", "2a", 0.1064, 0.4236, 0.0319], ["H", "2a", 0.1239, 0.339, 0.7796], ["H", "2a", 0.1998, 0.1125, 0.2353], ["H", "2a", 0.2018, 0.5633, 0.7958], ["H", "2a", 0.2238, 0.7767, 0.1158], ["H", "2a", 0.2943, 0.4254, 0.675], ["H", "2a", 0.2987, 0.3092, 0.4392], ["H", "2a", 0.3372, 0.9324, 0.3299], ["H", "2a", 0.4293, 0.3613, 0.2043], ["H", "2a", 0.44, 0.2473, 0.971], ["H", "2a", 0.4544, 0.7017, 0.5729], ["O", "2a", 0.432, 0.652, 0.3164], ["N", "2a", 0.0415, 0.9821, 0.5145], ["N", "2a", 0.239, 0.0122, 0.6137]], "relaxed_in": "r²SCAN+rVV10", "starting_structure": "a measured one from the Crystallography Open Database"}, "ground_state": {"method": "r²SCAN+rVV10", "program": "dft", "energy_above_hull_meV_per_atom": 197, "magnetic_order": "none"}, "notes_on_the_results": {"notes": ["Without the coupling, neither edge is a threefold level that lies clear of the other bands, so no split-off energy is given.", "Spins at the valence edge: the band's two branches lie within 1 meV of each other. The edge is a valley away from the k-points at which time reversal makes them meet, so it has no linear coefficient.", "Spins at the conduction edge: the band's two branches lie within 1 meV of each other. Near the zone-boundary point k = (0.5, 0, −0.5) they have no splitting that is linear in k, or one with a coefficient under 0.05 eV Å.", "The remaining notes are on the crystal's structure and ground state.", "Its volume ends 8% smaller than in the measured structure from which it began. The calculation leaves out thermal and zero-point expansion."]}, "run_times": {"this_property": ["r²SCAN single point, 2 runs (52 atoms): 9 s (24 k-points) and 18 s (90 k-points) on 16 vCPUs (AMD EPYC).", "r²SCAN single point with band energies, 3 runs (52 atoms, 24 k-points): from 13 s (bands at 11 k-points) to 21 s (bands at 81 k-points) on 16 vCPUs (AMD EPYC), summing to 52 s.", "r²SCAN+SOC single point with band energies (52 atoms, 24 k-points, with a search for the band edges over many further k-points): 1.8 min on 16 vCPUs (AMD EPYC).", "Together these used 50 vCPU-minutes."]}}